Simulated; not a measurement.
{"formula": "C14H12ClIN2O3", "space_group": "P-1", "property": "effective masses", "method": {"name": "r²SCAN+rVV10 without spin–orbit coupling or phonons, as the bare bands' conductivity masses, averaged over each edge's carriers at 300 K", "program": "The DFT code and BoltzTraP2 26.3.1"}, "notes": ["A carrier's mass is the harmonic mean over directions.", "The distance to the next band is the least at one k-point, among the states within 0.1 eV of the edge.", "A density-of-states mass gives the effective density of states at 300 K, and can lie under the conductivity mass where a band isn't parabolic.", "Values are capped at 50 mₑ. A heavier mass is only rough, and the interpolation's noise can make it far too light.", "Coordinates of k are in the reciprocal axes of the conventional cell.", "The remaining notes are on the crystal's structure and ground state.", "In a crystal of molecules, the gap in r²SCAN+rVV10 was typically 35 to 45% narrower than by G₀W₀ in our tests."], "structure": {"cell": {"a": 4.385, "b": 11.393, "c": 14.548, "alpha": 79.05, "beta": 91.75, "gamma": 88.45}, "sites": [["C", "2i", 0.0197, 0.3218, 0.4688], ["C", "2i", 0.0174, 0.1228, 0.5651], ["C", "2i", 0.0268, 0.5115, 0.1584], ["C", "2i", 0.099, 0.7256, 0.8219], ["C", "2i", 0.1137, 0.2019, 0.4875], ["C", "2i", 0.1057, 0.3231, 0.1113], ["C", "2i", 0.1643, 0.839, 0.0952], ["C", "2i", 0.1718, 0.4428, 0.1014], ["C", "2i", 0.1829, 0.8355, 0.3756], ["C", "2i", 0.1764, 0.6375, 0.4704], ["C", "2i", 0.2261, 0.6533, 0.7659], ["C", "2i", 0.2358, 0.7092, 0.0955], ["C", "2i", 0.2796, 0.7155, 0.3925], ["C", "2i", 0.4886, 0.6714, 0.3275], ["H", "2i", 0.0051, 0.128, 0.9613], ["H", "2i", 0.1018, 0.3286, 0.8098], ["H", "2i", 0.1002, 0.3818, 0.4081], ["H", "2i", 0.0704, 0.8526, 0.161], ["H", "2i", 0.0969, 0.0302, 0.5784], ["H", "2i", 0.216, 0.2704, 0.0664], ["H", "2i", 0.2646, 0.8962, 0.3154], ["H", "2i", 0.2531, 0.5447, 0.4843], ["H", "2i", 0.3289, 0.4831, 0.0501], ["H", "2i", 0.37, 0.8898, 0.0813], ["H", "2i", 0.384, 0.687, 0.7119], ["H", "2i", 0.3381, 0.4733, 0.7056], ["O", "2i", 0.389, 0.2622, 0.7364], ["O", "2i", 0.4325, 0.6753, 0.0478], ["O", "2i", 0.473, 0.4461, 0.6557], ["N", "2i", 0.0537, 0.6332, 0.1526], ["N", "2i", 0.163, 0.5379, 0.7756], ["I", "2i", 0.2286, 0.9034, 0.8067], ["Cl", "2i", 0.3517, 0.1494, 0.41]], "relaxed_in": "r²SCAN+rVV10", "starting_structure": "a measured one from the Crystallography Open Database"}, "values": {"electron_mass_mₑ": 6.0, "electron_masses_by_direction_mₑ": {"at 11° from a": 2.9, "at 12° from c": 7.9, "at 3° from the normal to the ac plane": 32}, "electron_density_of_states_mass_mₑ": 4.9, "effective_density_of_conduction_states_at_300_K_per_cm3": 2.7e+20, "conduction_bottom_at": "zone-boundary point k = (0, 0.5, 0)", "distance_to_the_next_conduction_band_eV": 0.0, "hole_mass_mₑ": 8.3, "hole_masses_by_direction_mₑ": {"at 3° from a": 3.6, "at 5° from b": 15, "normal to the ab plane": "over 50"}, "hole_density_of_states_mass_mₑ": 5.2, "effective_density_of_valence_states_at_300_K_per_cm3": 3e+20, "valence_top_at": "zone-boundary point k = (0.5, 0.5, 0)", "distance_to_the_next_valence_band_eV": 0.06}, "ground_state": {"method": "r²SCAN+rVV10", "program": "dft", "energy_above_hull_meV_per_atom": 250, "magnetic_order": "none"}, "notes_on_the_results": {"notes": ["Holes, whose edge lies at the zone-boundary point k = (0.5, 0.5, 0): 3.57 mₑ at 3° from a, 14.6 at 5° from b and 91 normal to the ab plane, with a harmonic mean of 8.33. Their density-of-states mass, with all bands and valleys, is 5.23 mₑ. At the edge's own wavevector, the next band lies 0.13 eV lower. Among the states within 0.1 eV of the edge, that vertical distance falls to about 0.06 eV.", "The remaining notes are on the crystal's structure and ground state.", "Its volume ends 6% smaller than in the measured structure from which it began. The calculation leaves out thermal and zero-point expansion."], "on_the_method": {"known_error": "We have no test on crystals of molecules or on bands as narrow as its electrons' and holes', whose masses depend strongly on the functional, and whose real carriers often hop as small polarons."}}, "run_times": {"this_property": ["r²SCAN+rVV10 single point with band energies, 5 runs (66 atoms, 16 k-points): from 12 s (bands at 43 k-points) to 2.0 min (bands at 281 k-points) on 16 vCPUs, summing to 6.1 min.", "BoltzTraP2, band interpolation and Boltzmann transport (66 atoms, 8 bands, 346 irreducible k-points): 4 s on 4 vCPUs (AMD EPYC).", "Together these used 97 vCPU-minutes."]}}